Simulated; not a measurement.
{"formula": "AuSn4", "space_group": "Ccce", "property": "phonon-limited electrical resistivity", "method": {"name": "Harmonic phonons and their coupling to the electrons by linear response in r²SCAN, without spin–orbit coupling, and then the Boltzmann equation, whose result our own script scales to the converged plasma energy", "program": "dft", "known_error": "In our tests it gave 0.35 to 1.6 times the measured resistivities of 37 compounds, and typically 0.85 times."}, "notes": ["The mesh of phonons stands for a supercell 13 Å wide. The electrons' smearing of 0.4 eV, with which the phonons were calculated, can hide a weak charge-density wave. For the sums over the Fermi surface, the phonons and their coupling were interpolated onto a much denser mesh.", "The resistivity that is given without an axis is the inverse of the conductivity's mean over directions, the mean free path is a mean too, and the plasma energy a root mean square.", "Spin–orbit coupling is left out, which may matter with Au.", "In our tests on 20 superconductors, λ in r²SCAN was typically 1.5 times the value inferred from experiment.", "The remaining notes are on the crystal's structure and ground state.", "r²SCAN puts grey tin, the reference for Sn, about 0.1 eV per atom too far below white tin, the metal (against the real difference in Mehl et al., arXiv:2010.07168). So a metal's formation energy can be about 0.1 eV too high for each Sn atom, as our fit to measured intermetallics also finds, with a wide scatter. That changes its energy above the hull only where elemental Sn is a competing phase."], "structure": {"origin_choice": 2, "cell": {"a": 6.577, "b": 11.854, "c": 6.538}, "sites": [["Au", "4a", 0, 0.25, 0.25], ["Sn", "16i", 0.1647, 0.1194, 0.5852]], "relaxed_in": "r²SCAN", "starting_structure": "a calculated one from the Materials Project"}, "values": {"resistivity_300K_microohm_cm": 32, "resistivity_by_axis_300K_microohm_cm": {"a": 30, "b": 33, "c": 33}, "resistivity_rise_300K_percent_per_K": 0.34, "resistivity_77K_microohm_cm": 7.3, "resistivity_of_8nm_wire_along_best_of_three_axes_300K_microohm_cm": 45, "current_weighted_mean_free_path_300K_nm": 5.1, "drude_lifetime_300K_fs": 5.0, "electronic_thermal_conductivity_by_wiedemann_franz_300K_W_per_m_K": 23, "plasma_energy_eV": 5.5, "plasma_energy_by_axis_eV": {"a": 5.7, "b": 5.4, "c": 5.4}, "root_mean_square_fermi_speed_1e6_m_per_s": 0.82, "states_of_both_spins_at_fermi_level_per_eV_per_atom": 0.44, "electron_phonon_coupling_lambda": 0.84, "transport_electron_phonon_coupling": 0.83, "phonon_energy_below_which_half_of_the_transport_coupling_lies_meV": 6.4, "phonon_energy_below_which_half_of_the_resistivity_at_77K_lies_meV": 5.9}, "ground_state": {"method": "r²SCAN", "program": "dft", "energy_above_hull_meV_per_atom": 85, "magnetic_order": "none"}, "notes_on_the_results": {"notes": ["In μΩ cm, the resistivity is 1207 times the transport coupling, λ_tr, over the square of the plasma energy in eV, times 0.99 for how fully 300 K excites the phonons, and times 0.99 for the rest: the current favours the states that scatter least, and the bands change within kT of the Fermi level. The rise with temperature and the value at 77 K are by Ziman's formula, which at 77 K lay 10 to 80% above the full Boltzmann equation in our tests.", "The wire is a square one along a, the best of three directions at right angles, whose walls scatter every electron diffusely. Wires in other directions may differ: in our two tests on cubic metals, they gave up to 7% more in NiAl, and about twice as much in ReO₃.", "The mean free path isn't scaled to the converged plasma energy, and its convergence with the mesh for the Fermi surface wasn't checked. With an eighth of the points on the mesh for the Fermi surface, the resistivity comes out 3% lower, and changes by up to 4% along single directions, and the wire's differs by 6%. The full mesh's density of states is within 3% of the converged one. There were 2 runs, in which the phonons' mesh, the k-points and the Fermi surface's mesh stood for supercells of the following widths. At 12, 35 and 92 Å, the softest phonons depended much on their interpolation, and λ was 0.86. The run at 13, 39 and 105 Å gave this result. At q = (0.5, 0.5, 0) and q = (0.5, 0.5, 0.5) in the reciprocal axes of the cell that is given, where a distortion would double the primitive cell, the phonons are merely interpolated, so an instability there could be missed."]}, "run_times": {"this_property": ["r²SCAN single point, 2 runs (10 atoms): 11 s (36 k-points) and 24 s (360 k-points) on 4 vCPUs (AMD EPYC).", "r²SCAN relaxation, 2 runs (10 atoms, 5 steps): 11 s (144 k-points) and 13 s (360 k-points) on 16 vCPUs (AMD EPYC).", "r²SCAN DFPT electron–phonon coupling with its ground state, Boltzmann resistivity and Eliashberg equations, 2 runs (10 atoms): 72 min (162 k-points, 6-point q-mesh, 3,072-point fine k- and q-mesh) and 5.5 h (216 k-points, 8-point q-mesh, 4,096-point fine k- and q-mesh) on 60 vCPUs (Intel Xeon).", "Together these used 405 vCPU-hours."]}}